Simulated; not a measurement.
{"formula": "KCa(CO3)F", "space_group": "P-6m2", "property": "refractive index and optical absorption", "method": {"name": "r²SCAN by independent particles, moved to HSE06's gap, without excitons, local fields, phonons or spin–orbit coupling", "program": "dft", "known_error": "In our tests on 54 crystals with direct gaps over 1.2 eV, it missed the refractive index measured below the gap by 3% on average, while Abbe numbers were about a quarter too high, and absorption near the edge was often only half the measured."}, "notes": ["Local fields, which are strong in a molecule or a molecular ion, would lower the index most along its bonds, and can halve the birefringence, though they hardly changed a carbonate's.", "The onsets share the error of HSE06's gap. In our tests on 19 crystals other than halides to which it gave over 6 eV, HSE06 missed the measured gap, mostly an edge of absorption, by 0.65 eV on average, and was usually too narrow.", "The remaining notes are on the crystal's structure and ground state.", "The gap in r²SCAN is typically 20 to 30% too narrow, by our tests."], "values": {"refractive_index_at_long_wavelengths": 1.54, "electronic_permittivity": 2.36, "refractive_index_at_589_nm": 1.55, "refractive_index_at_589_nm_by_polarisation": {"across c": 1.58, "along c": 1.47}, "birefringence_at_long_wavelengths": 0.105, "birefringence_at_589_nm": 0.111, "abbe_number": 72, "onset_of_direct_absorption_at_1_per_μm_eV": 7.77, "onset_above_band_gap_eV": 1.6, "onset_of_direct_absorption_at_10_per_μm_eV": 8.73, "direct_absorption_at_589_nm_per_μm": 0, "efficiency_of_an_ideal_solar_cell_0.5_μm_thick_by_direct_absorption_percent": 0.0}, "structure": {"cell": {"a": 5.079, "c": 4.457}, "sites": [["K", "1a", 0, 0, 0], ["Ca", "1d", "1/3", "2/3", 0.5], ["C", "1f", "2/3", "1/3", 0.5], ["O", "3k", 0.8127, 0.1873, 0.5], ["F", "1c", "1/3", "2/3", 0]], "relaxed_in": "r²SCAN", "starting_structure": "a measured one from the Crystallography Open Database"}, "ground_state": {"method": "r²SCAN", "program": "dft", "energy_above_hull_meV_per_atom": 0, "magnetic_order": "none"}, "notes_on_the_results": {"notes": ["Every transition is moved up by 1.19 eV, which makes the least direct gap 6.17 eV, as in HSE06. That is also its band gap.", "The transition across r²SCAN's least direct gap, at Γ, is forbidden or nearly so: its Kane energy 2|p|²/m is under 0.01 eV. The first transition at that point whose mean Kane energy is 1 eV or more lies 1.53 eV higher.", "Direct absorption that is under 1 per μm, but can still matter in a thick piece, begins at the least direct gap of 6.17 eV.", "Some polarisation reaches 1 per μm at 7.74 eV, and at 8.15 eV all of them do, a spread of 0.41 eV. By axis, it is first reached at 7.74 eV across c and 8.15 eV along c.", "Up to 13 eV, the mean ε₂, smoothed, has a peak of 7.4 at 9.2 eV."]}, "run_times": {"this_property": ["HSE06 single point with band energies (7 atoms, 80 k-points, bands at 1 k-point): 10 s on 16 vCPUs (AMD EPYC).", "r²SCAN single point with independent-particle optics, 2 runs (7 atoms, 252 k-points): 8 s (1 k-point for the optics, 20 empty bands) and 2.1 min (27 empty bands) on 4 vCPUs (AMD EPYC).", "Together these used 12 vCPU-minutes."]}}